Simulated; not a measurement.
{"formula": "TbIrSi3", "space_group": "I4mm", "property": "surface energy and work function", "of": {"face": "(1 0 0)", "termination": "TbIrSi3, with TbIrSi3 at 2.09 Å beneath it as cut"}, "method": {"name": "r²SCAN on a slab", "program": "our DFT code", "known_error": "In our r²SCAN tests, work functions were 0.2 eV too low on average and up to 0.7 (37 faces of 16 crystals), and five elements' mean surface energies within 21% of measurement; compounds' are untested."}, "notes": ["The surface stress is rough: in our test on one face of a metal, it went from 0.8 to 1.9 N/m with the mesh and the thickness.", "The cut breaks 19.6 Tb–Si (3.06 to 3.35 Å), 9.8 Tb–Ir (3.32 Å), 4.9 Ir–Si (2.36 Å) and 4.9 Si–Si (2.55 Å) bonds per nm², for the two new faces together.", "The slab is bare and stoichiometric. A learned potential (PET-OMat) chose its cut and starting positions, from which r²SCAN relaxed it. A reconstruction may have been missed, and no other thickness was tried.", "The values leave out spin–orbit coupling.", "The remaining notes are on the crystal's structure and ground state.", "Tb is calculated as trivalent, with its 4f electrons held in the core, so their moment and levels are left out. Its PAW file is pslibrary's, regenerated with an added f projector that was set by agreement with VASP.", "The ground state's values with spin–orbit coupling are our DFT code's without it, plus the changes that VASP finds in r²SCAN, since our DFT code can't add it with our PAW files that hold 4f electrons in the core."], "values": {"surface_energy_J_per_m2": 1.33, "work_function_eV": 4.31, "tensile_surface_stress_averaged_over_directions_N_per_m": 2.7, "outer_atoms_move_out_from_slab_middle_A": {"Si": 0.07, "Tb": -0.25, "Ir": -0.07}}, "structure": {"cell": {"a": 4.176, "c": 9.78}, "sites": [["Tb", "2a", 0, 0, 0], ["Ir", "2a", 0, 0, 0.3447], ["Si", "2a", 0, 0, 0.5824], ["Si", "4b", 0, 0.5, 0.2327]], "relaxed_in": "r²SCAN", "starting_structure": "a calculated one from the Materials Project", "slab": {"atoms": 30, "thickness_A": 12.5, "surface_cell": {"a": 4.18, "b": 9.78, "gamma": 90.0}}}, "ground_state": {"method": "r²SCAN", "program": "our DFT code", "energy_above_hull_meV_per_atom": 0, "magnetic_order_without_4f_moments": "none"}, "run_times": {"this_property": ["The learned potential PET-OMat, first guess at the structure, which DFT may not use (5 atoms): 6 s on 4 vCPUs (AMD EPYC).", "The learned potential PET-OMat, screening and relaxations of candidate slabs, 3 runs (at most 112 atoms): from 29 s (1 face) to 2.4 min (12 faces) on 16 vCPUs, summing to 3.4 min.", "Our DFT code, r²SCAN relaxation in a fixed cell, 4 runs (cell with vacuum): from 17 s (30 atoms, 49 k-points, 5 steps) to 2.4 min (40 atoms, 35 k-points, 5 steps) on 16 vCPUs, summing to 4.5 min.", "Our DFT code, r²SCAN single point, 7 runs: from 27 s (5 atoms, 2,496 k-points) to 1.8 min (40 atoms, 70 k-points, cell with vacuum) on 16 vCPUs (Intel Xeon), summing to 6.1 min.", "Our DFT code, r²SCAN single point (5 atoms, 2,873 k-points): 1.9 min on 4 vCPUs (AMD EPYC).", "Together these used 3.9 vCPU-hours.", "These runs were for 4 cuts of its faces together."]}}